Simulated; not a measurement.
{"formula": "C16H10O10Zn2", "space_group": "P-1", "property": "electric field gradients and quadrupole couplings", "method": {"name": "r²SCAN+rVV10", "program": "dft", "known_error": "In our tests on 74 crystals, 83 quadrupole couplings of various elements lay typically 10% from the measured ones, and within 25% four times in five, though small ones can be far off."}, "notes": ["The gradients are for atoms at rest. Vzz is the tensor's principal value of largest size. A coupling is the size of eQVzz/h, for the isotope's tabulated quadrupole moment Q (Stone, IAEA, INDC(NDS)-0833, 2021). A site's number counts its element's sites in the structure's order.", "Our tests had no ²H. Where water or a CH₃, NH₃ or NH₄ group turns, a measured coupling is an average, and can be far smaller.", "The remaining notes are on the crystal's structure and ground state.", "The gap in r²SCAN+rVV10 is typically 20 to 30% too narrow, by our tests."], "caution": "Some of these results are doubtful; see the notes after them.", "structure": {"cell": {"a": 4.753, "b": 6.597, "c": 11.752, "alpha": 83.16, "beta": 86.19, "gamma": 85.34}, "sites": [["Zn", "2i", 0.0562, 0.2578, 0.1378], ["H", "2i", 0.0635, 0.7904, 0.0626], ["H", "2i", 0.1223, 0.1563, 0.4678], ["H", "2i", 0.1426, 0.7002, 0.6348], ["H", "2i", 0.2811, 0.2008, 0.9397], ["H", "2i", 0.4397, 0.9751, 0.6071], ["C", "2i", 0.0995, 0.4442, 0.5404], ["C", "2i", 0.1924, 0.2387, 0.5338], ["C", "2i", 0.2028, 0.5404, 0.6273], ["C", "2i", 0.3529, 0.8939, 0.2135], ["C", "2i", 0.375, 0.1352, 0.6117], ["C", "2i", 0.3839, 0.4373, 0.7062], ["C", "2i", 0.4721, 0.2309, 0.6992], ["C", "2i", 0.498, 0.4414, 0.2114], ["O", "2i", 0.0967, 0.2585, 0.9722], ["O", "2i", 0.1736, 0.0287, 0.25], ["O", "2i", 0.2376, 0.4748, 0.1965], ["O", "2i", 0.352, 0.6973, 0.8348], ["O", "2i", 0.3928, 0.8675, 0.1093]], "relaxed_in": "r²SCAN+rVV10", "starting_structure": "a measured one from the Crystallography Open Database"}, "values": {"sites": {"Zn": {"Vzz_1e21_V_per_m2": -2.65, "asymmetry": 0.64, "Vzz_axis": "at 25° to its shortest bond (to O)", "isotope": "67Zn", "quadrupole_coupling_size_MHz": 7.81, "highest_NQR_line_MHz": 2.19}, "H1": {"Vzz_1e21_V_per_m2": 3.39, "asymmetry": 0.13, "isotope": "2H", "quadrupole_coupling_size_MHz": 0.234, "highest_NQR_line_MHz": 0.183}, "H2": {"Vzz_1e21_V_per_m2": 2.84, "asymmetry": 0.08, "isotope": "2H", "quadrupole_coupling_size_MHz": 0.196, "highest_NQR_line_MHz": 0.151}, "H3": {"Vzz_1e21_V_per_m2": 2.86, "asymmetry": 0.08, "isotope": "2H", "quadrupole_coupling_size_MHz": 0.197, "highest_NQR_line_MHz": 0.152}, "H4": {"Vzz_1e21_V_per_m2": 2.78, "asymmetry": 0.16, "isotope": "2H", "quadrupole_coupling_size_MHz": 0.192, "highest_NQR_line_MHz": 0.152}, "H5": {"Vzz_1e21_V_per_m2": 2.88, "asymmetry": 0.05, "isotope": "2H", "quadrupole_coupling_size_MHz": 0.199, "highest_NQR_line_MHz": 0.152}, "C1": {"Vzz_1e21_V_per_m2": 2.75, "asymmetry": 0.37}, "C2": {"Vzz_1e21_V_per_m2": 2.98, "asymmetry": 0.1}, "C3": {"Vzz_1e21_V_per_m2": 2.92, "asymmetry": 0.03}, "C4": {"Vzz_1e21_V_per_m2": 3.81, "asymmetry": 0.37}, "C5": {"Vzz_1e21_V_per_m2": 3.16, "asymmetry": 0.1}, "C6": {"Vzz_1e21_V_per_m2": 2.18, "asymmetry": 0.56}, "C7": {"Vzz_1e21_V_per_m2": 2.33, "asymmetry": 0.46}, "C8": {"Vzz_1e21_V_per_m2": 3.76, "asymmetry": 0.44}, "O1": {"Vzz_1e21_V_per_m2": -13.5, "asymmetry": 0.61, "isotope": "17O", "quadrupole_coupling_size_MHz": 8.34, "highest_NQR_line_MHz": 2.35}, "O2": {"Vzz_1e21_V_per_m2": 10.4, "asymmetry": 0.95, "isotope": "17O", "quadrupole_coupling_size_MHz": 6.43, "highest_NQR_line_MHz": 1.72}, "O3": {"Vzz_1e21_V_per_m2": -10.8, "asymmetry": 0.88, "isotope": "17O", "quadrupole_coupling_size_MHz": 6.66, "highest_NQR_line_MHz": 1.8}, "O4": {"Vzz_1e21_V_per_m2": -11.3, "asymmetry": 0.96, "isotope": "17O", "quadrupole_coupling_size_MHz": 7.0, "highest_NQR_line_MHz": 1.86}, "O5": {"Vzz_1e21_V_per_m2": -12.5, "asymmetry": 0.54, "isotope": "17O", "quadrupole_coupling_size_MHz": 7.74, "highest_NQR_line_MHz": 2.21}}}, "ground_state": {"method": "r²SCAN+rVV10", "program": "dft", "energy_above_hull_meV_per_atom": 158, "magnetic_order": "none"}, "notes_on_the_results": {"notes": ["Where the asymmetry is near 1, Vzz's sign and axis say little.", "The remaining notes are on the crystal's structure and ground state.", "Its volume ends 6% smaller than in the measured structure from which it began. The calculation leaves out thermal and zero-point expansion."]}, "run_times": {"this_property": ["r²SCAN+rVV10 single point with electric field gradients (38 atoms, 120 k-points): 17 s on 16 vCPUs (AMD EPYC)."]}}